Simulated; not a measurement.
{"material": "P-6m2 NbN(10-10) on I4/mmm Hf₃Te₂(001)", "family": "joints between two conductors", "design": {"substrate": "Hf3Te2", "film": "NbN P-6m2", "fit": 1}, "method": "One abrupt interface between two stoichiometric slabs in vacuum, at 0 K, with the film strained to the substrate. Indices are on the axes of each space group's standard setting. Each crystal was relaxed beforehand in r²SCAN+rVV10 in VASP. The learned potential PET-MAD ranked its faces and endings, and with D3 chose the arrangement, and but for magnetic metals and some other magnets set the film's thinning and inner displacements and each slab's far face, which DFT holds as they are. r²SCAN+rVV10 in our DFT code (PAW, 480 eV, dipole correction) relaxed up to 6 Å on each side of the interface, and the same atoms of each slab alone, for up to three pairs of endings. The values are those of the pair with the highest work of separation less the cost of its two cuts, which is the potential's less what the bare slabs gain in DFT.", "check_against_measurements": {"summary": "The works were compared with published values for 30 pairs. The 6 pairs of solid elements, whose values rest on estimated surface energies, were 0.27 J/m² off (root mean square), but the 24 of a metal on a carbide, nitride or boride, mostly measured as liquid drops and then raised by 28% (the median by which the solid metals' calculated surface energies exceed their liquids' measured surface tensions), were 1.3 J/m² too high on average, and their differences hardly beat predicting none (1.15 against 1.26 J/m²). The work functions of 41 faces, nearly all of elements, were 0.31 eV off, and 0.11 eV too low on average. Works between other compounds, and the distance, are unchecked. About a fifth of the library was added after this comparison: most of its magnets, ordered alloys and semimetals, every crystal of over 24 atoms, and those with Pr, Nd or a noble gas.", "properties": {"work of separation": {"bar": "missed, with an error in a change of 1.18 J/m², against a bar of 0.45 and 1.44 for predicting no change", "least_change_taken_as_resolved": "1.45 J/m²"}, "contact potential": {"bar": "missed, with an error in a change of 0.41 eV, against a bar of 0.30 and 0.82 for predicting no change", "least_change_taken_as_resolved": "0.45 eV"}}}, "warnings": ["Nothing tests whether the two crystals would react, or whether this interface could be grown. Other faces, endings or oxygen contents can give very different values."], "substrate": {"formula": "Hf3Te2", "space_group": "I4/mmm", "lattice_lengths_A": [3.68, 3.68, 18.276], "face": "(001)", "cells_in_the_ending": 1, "outer_planes_before_relaxing": "Te, Hf at 1.3 Å", "bare_work_function_eV": 4.09}, "film": {"formula": "NbN", "space_group": "P-6m2", "lattice_lengths_A": [2.948, 2.948, 2.873], "face": "(10-10)", "cells_in_the_ending": 1, "outer_planes_before_relaxing": "N, Nb at 0.9 Å, N at 2.6 Å", "note": "The lattice lengths are the unstrained crystal's, and the bare levels the strained film's.", "bare_work_function_eV": 5.55}, "fit": "8 cells of NbN(10-10) on 5 of Hf₃Te₂(001), with [1-21-3] along [2-10], in 67.7 Å² and 130 atoms; the film is strained by +1.3% and −1.3% in the plane and +0.1% along its normal", "values": {"work_of_separation_J_per_m2": 0.5, "shortest_distance_across_A": 3.07, "contact_potential_eV": 1.45}, "standard_errors": {}, "definitions": {"work_of_separation_J_per_m2": "The energy to part the interface into two relaxed slabs, with the film still strained.", "shortest_distance_across_A": "The shortest distance between an atom of the substrate and one of the film.", "contact_potential_eV": "The film's work function less the substrate's, on the bare faces that join."}, "search": ["the learned potential PET-MAD, with D3's dispersion, relaxed 32 placings, and has a work of separation of 0.55 J/m² for this one", "Hf₃Te₂ ends, before relaxing and in one cell of its face, in Te, Hf at 1.3 Å", "NbN ends, before relaxing and in one cell of its face, in N, Nb at 0.9 Å, N at 2.6 Å"], "other_endings": [], "bonding": "shortest distance across 3.07 Å (N–Te, the film's atom first); contacts within 1.17 times their covalent radii and 0.7 Å of both atoms' shortest: none", "structure": {"cell_A": [[3.68, 7.36, 0.0], [-7.36, 3.68, 0.0], [0.0, 0.0, 43.2]], "symbols": "Te Hf Hf Hf Te Te Hf Hf Hf Te Te Hf Hf Hf Te Te Hf Hf Hf Te Te Hf Hf Hf Te Te Hf Hf Hf Te Te Hf Hf Hf Te Te Hf Hf Hf Te Te Hf Hf Hf Te Te Hf Hf Hf Te Nb N Nb N Nb N Nb N Nb N Nb N Nb N Nb N Nb N Nb N Nb N Nb N Nb N Nb N Nb N Nb N Nb N Nb N Nb N Nb N Nb N Nb N Nb N Nb N Nb N Nb N Nb N Nb N Nb N Nb N Nb N Nb N Nb N Nb N Nb N Nb N Nb N Nb N Nb N Nb N", "substrate_atoms": 50, "positions_from_the_learned_potential_A": [[-1.84, 5.52, 7.12], [-3.68, 3.68, 8.45], [-1.84, 5.52, 10.13], [-3.68, 3.68, 11.83], [-1.84, 5.52, 13.14], [-3.68, 3.68, 16.23], [-1.84, 5.52, 17.54], [-3.68, 3.68, 19.23], [-1.85, 5.51, 20.94], [-0.01, 7.34, 22.25], [-1.84, 9.2, 7.12], [-3.68, 7.36, 8.45], [-1.84, 9.2, 10.13], [-3.68, 7.36, 11.83], [-1.84, 9.2, 13.14], [-3.68, 7.36, 16.23], [-1.84, 9.2, 17.54], [-3.67, 7.36, 19.24], [-1.84, 9.21, 20.94], [-3.68, 3.68, 22.25], [-5.52, 5.52, 7.12], [-3.68, 11.04, 8.45], [-5.52, 5.52, 10.13], [-7.36, 3.68, 11.83], [-5.52, 5.52, 13.14], [-7.36, 3.68, 16.23], [-5.52, 5.52, 17.54], [-7.36, 3.69, 19.24], [-5.51, 5.52, 20.94], [-3.67, 7.38, 22.25], [1.84, 5.52, 7.12], [0.0, 3.68, 8.45], [1.84, 5.52, 10.13], [0.0, 3.68, 11.83], [1.84, 5.52, 13.14], [0.0, 3.68, 16.23], [1.84, 5.52, 17.54], [0.01, 3.68, 19.24], [1.84, 5.52, 20.93], [-0.02, 0.02, 22.24], [-1.84, 1.84, 7.12], [0.0, 7.36, 8.45], [-1.84, 1.84, 10.13], [0.0, 7.36, 11.83], [-1.84, 1.84, 13.14], [0.0, 7.36, 16.23], [-1.84, 1.84, 17.54], [-0.01, 7.35, 19.24], [-1.85, 1.84, 20.94], [0.02, 3.67, 22.25], [-3.74, 8.33, 36.08], [-4.66, 6.49, 35.23], [-5.12, 7.86, 33.55], [-6.04, 6.02, 32.68], [-3.74, 8.33, 30.98], [-4.66, 6.49, 30.13], [-5.12, 7.86, 28.42], [-6.04, 6.02, 27.57], [0.85, 3.73, 25.81], [-4.67, 6.47, 25.19], [-5.58, 4.65, 36.08], [-2.82, 10.17, 35.23], [-6.96, 4.18, 33.55], [-4.2, 9.7, 32.68], [-5.58, 4.65, 30.98], [-2.82, 10.17, 30.13], [-6.96, 4.18, 28.42], [-4.2, 9.7, 27.56], [2.7, 7.4, 25.81], [-2.81, 10.16, 25.19], [-2.82, 5.57, 36.08], [-3.74, 3.73, 35.23], [-4.2, 5.1, 33.55], [-5.12, 3.26, 32.68], [-2.82, 5.57, 30.98], [-3.74, 3.73, 30.13], [-4.2, 5.1, 28.43], [-5.12, 3.26, 27.58], [-5.59, 4.65, 25.83], [-3.74, 3.72, 25.23], [-0.06, 6.49, 36.08], [-0.98, 4.65, 35.23], [-1.44, 6.02, 33.55], [-2.36, 4.18, 32.68], [-0.06, 6.49, 30.98], [-0.98, 4.65, 30.13], [-1.44, 6.02, 28.42], [-2.36, 4.19, 27.58], [-2.82, 5.57, 25.83], [-1.0, 4.65, 25.18], [-0.98, 9.25, 36.08], [-1.9, 7.41, 35.23], [-2.36, 8.78, 33.55], [-3.28, 6.94, 32.68], [-0.98, 9.25, 30.98], [-1.9, 7.41, 30.13], [-2.36, 8.78, 28.42], [-3.28, 6.94, 27.57], [-3.75, 8.33, 25.81], [-1.9, 7.4, 25.19], [-1.9, 2.81, 36.08], [0.86, 8.33, 35.23], [-3.28, 2.34, 33.55], [-0.52, 7.86, 32.68], [-1.9, 2.81, 30.98], [0.86, 8.33, 30.13], [-3.28, 2.34, 28.43], [-0.52, 7.86, 27.57], [-0.99, 9.24, 25.83], [0.86, 8.34, 25.19], [0.86, 3.73, 36.08], [-0.06, 1.89, 35.23], [-0.52, 3.26, 33.55], [-1.44, 1.42, 32.68], [0.86, 3.73, 30.98], [-0.06, 1.89, 30.13], [-0.52, 3.26, 28.42], [-1.44, 1.42, 27.57], [-1.9, 2.8, 25.83], [-0.06, 1.88, 25.19], [2.7, 7.41, 36.08], [1.78, 5.57, 35.23], [1.32, 6.94, 33.55], [0.4, 5.1, 32.68], [2.7, 7.41, 30.98], [1.78, 5.57, 30.13], [1.32, 6.94, 28.42], [0.4, 5.11, 27.56], [-0.06, 6.48, 25.81], [1.78, 5.56, 25.16]], "relaxed_positions_A": [[-1.84, 5.52, 7.12], [-3.68, 3.68, 8.45], [-1.84, 5.52, 10.13], [-3.68, 3.68, 11.83], [-1.84, 5.52, 13.14], [-3.68, 3.68, 16.23], [-1.84, 5.52, 17.54], [-3.68, 3.68, 19.24], [-1.84, 5.51, 20.95], [-0.01, 7.36, 22.26], [-1.84, 9.2, 7.12], [-3.68, 7.36, 8.45], [-1.84, 9.2, 10.13], [-3.68, 7.36, 11.83], [-1.84, 9.2, 13.14], [-3.68, 7.36, 16.23], [-1.84, 9.2, 17.54], [-3.68, 7.36, 19.24], [-1.84, 9.21, 20.95], [-3.68, 3.68, 22.25], [-5.52, 5.52, 7.12], [-3.68, 11.04, 8.45], [-5.52, 5.52, 10.13], [-7.36, 3.68, 11.83], [-5.52, 5.52, 13.14], [-7.36, 3.68, 16.23], [-5.52, 5.52, 17.54], [-7.36, 3.69, 19.24], [-5.52, 5.52, 20.96], [-3.67, 7.37, 22.25], [1.84, 5.52, 7.12], [0.0, 3.68, 8.45], [1.84, 5.52, 10.13], [0.0, 3.68, 11.83], [1.84, 5.52, 13.14], [0.0, 3.68, 16.23], [1.84, 5.52, 17.54], [0.0, 3.68, 19.24], [1.84, 5.52, 20.96], [-0.0, 0.01, 22.26], [-1.84, 1.84, 7.12], [0.0, 7.36, 8.45], [-1.84, 1.84, 10.13], [0.0, 7.36, 11.83], [-1.84, 1.84, 13.14], [0.0, 7.36, 16.23], [-1.84, 1.84, 17.54], [-0.0, 7.36, 19.24], [-1.85, 1.84, 20.96], [0.01, 3.67, 22.26], [-3.74, 8.33, 36.16], [-4.66, 6.48, 35.31], [-5.12, 7.86, 33.63], [-6.04, 6.02, 32.77], [-3.74, 8.32, 31.06], [-4.66, 6.48, 30.21], [-5.12, 7.86, 28.49], [-6.04, 6.02, 27.65], [0.86, 3.72, 25.89], [-4.67, 6.47, 25.29], [-5.58, 4.65, 36.16], [-2.82, 10.16, 35.31], [-6.96, 4.18, 33.63], [-4.2, 9.7, 32.77], [-5.58, 4.64, 31.06], [-2.82, 10.16, 30.21], [-6.96, 4.18, 28.5], [-4.2, 9.7, 27.65], [2.7, 7.41, 25.9], [-2.81, 10.16, 25.3], [-2.82, 5.57, 36.16], [-3.74, 3.72, 35.31], [-4.2, 5.1, 33.63], [-5.12, 3.26, 32.77], [-2.82, 5.56, 31.06], [-3.74, 3.72, 30.21], [-4.2, 5.1, 28.5], [-5.12, 3.26, 27.66], [-5.58, 4.65, 25.91], [-3.74, 3.72, 25.32], [-0.06, 6.49, 36.16], [-0.98, 4.64, 35.31], [-1.44, 6.02, 33.63], [-2.36, 4.18, 32.77], [-0.06, 6.48, 31.06], [-0.98, 4.64, 30.21], [-1.44, 6.02, 28.5], [-2.36, 4.18, 27.66], [-2.82, 5.57, 25.91], [-0.99, 4.65, 25.29], [-0.98, 9.25, 36.16], [-1.9, 7.4, 35.31], [-2.36, 8.78, 33.63], [-3.28, 6.94, 32.77], [-0.98, 9.24, 31.06], [-1.9, 7.4, 30.21], [-2.36, 8.78, 28.5], [-3.28, 6.94, 27.65], [-3.74, 8.33, 25.9], [-1.9, 7.4, 25.3], [-1.9, 2.81, 36.16], [0.86, 8.32, 35.31], [-3.28, 2.34, 33.63], [-0.52, 7.86, 32.77], [-1.9, 2.8, 31.06], [0.86, 8.32, 30.21], [-3.28, 2.34, 28.5], [-0.52, 7.86, 27.65], [-0.98, 9.24, 25.91], [0.87, 8.34, 25.29], [0.86, 3.73, 36.16], [-0.06, 1.88, 35.31], [-0.52, 3.26, 33.63], [-1.44, 1.42, 32.77], [0.86, 3.72, 31.06], [-0.06, 1.88, 30.21], [-0.52, 3.26, 28.5], [-1.44, 1.42, 27.65], [-1.9, 2.8, 25.91], [-0.06, 1.88, 25.3], [2.7, 7.41, 36.16], [1.78, 5.56, 35.31], [1.32, 6.94, 33.63], [0.4, 5.1, 32.77], [2.7, 7.4, 31.06], [1.78, 5.56, 30.21], [1.32, 6.94, 28.5], [0.4, 5.1, 27.65], [-0.06, 6.48, 25.89], [1.78, 5.56, 25.27]], "largest_force_eV_per_A": 0.029}, "run_times": ["structure search with the learned potential PET-MAD and D3 (130 atoms): 215 s on 16 vCPUs (AMD EPYC).", "r²SCAN+rVV10 relaxation of a slab in our DFT code, 3 runs (50 to 130 atoms): 24 to 253 s each on 16 vCPUs (AMD EPYC, Intel Xeon).", "r²SCAN+rVV10 single point of a slab in our DFT code, 3 runs (50 to 130 atoms): 21 to 291 s each on 16 vCPUs (AMD EPYC)."]}